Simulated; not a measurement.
{"formula": "K2NaAsO4", "space_group": "P2_1/m", "property": "electric field gradients and quadrupole couplings", "method": {"name": "r²SCAN", "program": "dft", "known_error": "In our tests on 74 crystals, 83 quadrupole couplings of various elements lay typically 10% from the measured ones, and within 25% four times in five, though small ones can be far off."}, "notes": ["The gradients are for atoms at rest. Vzz is the tensor's principal value of largest size. A coupling is the size of eQVzz/h, for the isotope's tabulated quadrupole moment Q (Stone, IAEA, INDC(NDS)-0833, 2021). A site's number counts its element's sites in the structure's order.", "The remaining notes are on the crystal's structure and ground state.", "The gap in r²SCAN is typically 20 to 30% too narrow, by our tests."], "values": {"sites": {"K1": {"Vzz_1e21_V_per_m2": 2.44, "asymmetry": 0.41, "isotope": "39K", "quadrupole_coupling_size_MHz": 3.56, "highest_NQR_line_MHz": 1.83}, "K2": {"Vzz_1e21_V_per_m2": -2.36, "asymmetry": 0.39, "isotope": "39K", "quadrupole_coupling_size_MHz": 3.44, "highest_NQR_line_MHz": 1.77}, "Na": {"Vzz_1e21_V_per_m2": 0.6, "asymmetry": 0.39, "isotope": "23Na", "quadrupole_coupling_size_MHz": 1.51, "highest_NQR_line_MHz": 0.776}, "As": {"Vzz_1e21_V_per_m2": -1.85, "asymmetry": 0.43, "Vzz_axis": "towards a neighbouring O", "isotope": "75As", "quadrupole_coupling_size_MHz": 13.9, "highest_NQR_line_MHz": 7.16}, "O1": {"Vzz_1e21_V_per_m2": 12.3, "asymmetry": 0.0, "isotope": "17O", "quadrupole_coupling_size_MHz": 7.61, "highest_NQR_line_MHz": 2.28}, "O2": {"Vzz_1e21_V_per_m2": 12.1, "asymmetry": 0.05, "isotope": "17O", "quadrupole_coupling_size_MHz": 7.49, "highest_NQR_line_MHz": 2.25}, "O3": {"Vzz_1e21_V_per_m2": 11.6, "asymmetry": 0.04, "isotope": "17O", "quadrupole_coupling_size_MHz": 7.15, "highest_NQR_line_MHz": 2.15}}}, "structure": {"cell": {"a": 5.877, "b": 5.889, "c": 7.556, "beta": 92.73}, "sites": [["K", "2e", 0.107, 0.25, 0.1707], ["K", "2e", 0.6852, 0.25, 0.4816], ["Na", "2e", 0.6135, 0.25, 0.9668], ["As", "2e", 0.188, 0.25, 0.7346], ["O", "2e", 0.2021, 0.25, 0.5119], ["O", "2e", 0.9159, 0.25, 0.7991], ["O", "4f", 0.3237, 0.0185, 0.8225]], "relaxed_in": "r²SCAN", "starting_structure": "a guess, made by putting other elements into another crystal's structure, and relaxing or resizing it with learned potentials"}, "ground_state": {"method": "r²SCAN", "program": "dft", "energy_above_hull_meV_per_atom": 0, "magnetic_order": "none"}, "notes_on_the_results": {"notes": ["By Löwdin's projections, As's p orbital along the axis of Vzz holds 0.70 electrons, and the two across it 0.70 each on average. These counts move charge from anions to cations, so they compare only between sites with like neighbours, and to about 0.03 electron. In our tests an imbalance of under 0.2 electron followed the gradient poorly."]}, "run_times": {"this_property": ["r²SCAN single point with electric field gradients (16 atoms, 150 k-points): 4 s on 16 vCPUs (AMD EPYC).", "r²SCAN single point (16 atoms, 150 k-points): 8 s on 16 vCPUs (Intel Xeon).", "Together these used 3.2 vCPU-minutes."]}}